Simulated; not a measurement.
{"formula": "KNa2NpCl6", "space_group": "R3", "property": "magnetic ground state among collinear orders", "method": {"name": "r²SCAN+rVV10", "program": "dft", "known_error": "On compounds of Ce, Yb and the actinides in our tests, it told rightly whether a magnet has a net moment or is an antiferromagnet in 29 of 41, and gave moments to 30 of 43 that have no magnetic order."}, "notes": ["The moments are spins alone, and a site's is that within a sphere whose radius is about 0.4 of its atom's shortest bond.", "The values with spin–orbit coupling rest on a further run, with no atom moved and the spins started along c. All the others leave it out. A small change in an actinide's spin doesn't show that the coupling matters little.", "A partly filled 5f shell has several states in r²SCAN, and a calculation can end in one that is up to 0.1 eV per atom above the lowest, with another gap and another ranking of the magnetic orders.", "The moments on neptunium are the spins alone, without the orbital moment, which opposes the spin and is usually as large or larger. The real moments on neptunium, and their order, may be quite different, or they may vanish.", "r²SCAN puts the filled 5f levels of neptunium too high and the empty ones too low, so the real gap may be much wider than r²SCAN's, as it was by 1.5 to 2 eV in our tests of three dioxides."], "caution": "Some of these results are doubtful; see the notes after them.", "values": {"magnetic_order": "ferromagnetic", "kind_of_order_is_decided_in_this_method": false, "net_moment_μB_per_formula_unit": 4.0, "magnetisation_T": 0.17, "site_moments_μB": {"Np": 3.69}, "with_spin_orbit": {"sizes_of_spin_moments_μB": {"Np": 3.56}, "net_spin_moment_μB_per_formula_unit": 3.88}, "without_it_on_the_same_k_points": {"sizes_of_spin_moments_μB": {"Np": 3.69}, "net_spin_moment_μB_per_formula_unit": 4.0}, "list_of_orders": [{"order": "spins opposed in none of the Np–Np pairs at 7.12 Å and all at 7.63 Å", "energy_meV_per_magnetic_atom": -0.2}, {"order": "spins opposed in 2/3 of the Np–Np pairs at 7.12 Å and 1/3 at 7.63 Å", "energy_meV_per_magnetic_atom": -0.1}, {"order": "spins opposed in 2/3 of the Np–Np pairs at 7.12 Å and 2/3 at 7.63 Å", "energy_meV_per_magnetic_atom": -0.1}, {"order": "parallel spins", "energy_meV_per_magnetic_atom": 0}]}, "structure": {"cell": {"a": 7.122, "c": 19.264}, "sites": [["K", "3a", 0, 0, 0], ["Na", "3a", 0, 0, 0.2041], ["Na", "3a", 0, 0, 0.714], ["Np", "3a", 0, 0, 0.5163], ["Cl", "9b", 0.0143, 0.3481, 0.7822], ["Cl", "9b", 0.0756, 0.7203, 0.2788]], "relaxed_in": "r²SCAN+rVV10", "starting_structure": "a calculated one from the Alexandria database"}, "ground_state": {"method": "r²SCAN+rVV10", "program": "dft", "energy_above_hull_meV_per_atom": 60}, "notes_on_the_results": {"notes": ["By their coarse meshes of k-points, the list's energies can be several meV off.", "The magnetic order is undecided, since the lowest states are too close to rank with confidence. One of them has opposed spins and no net moment, and the values are for another. The spins lie 7.1 Å or more apart and hardly couple, so they would be paramagnetic at all but the lowest temperatures.", "This is the lowest state found from four collinear starts. The list's distances and energies, per Np, are from rougher runs with fewer k-points, on the structure relaxed from parallel spins. With the full k-points, and relaxed only where that promised a gain, the best other state lies 0.1 meV per Np higher."]}}